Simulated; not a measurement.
{"formula": "SrMgAgZn2", "space_group": "Imm2", "property": "optical response and colour of a metal", "method": {"name": "r²SCAN", "program": "dft", "known_error": "In our tests on 21 metals, its reflectance near 633 nm missed the measured one by 4 percentage points in the median, but by 19 to 28 in copper, TiN and AuAl₂, and in an earlier test by 38 in VN."}, "notes": ["The spectrum is that of independent particles, without local fields or spin–orbit coupling. The free electrons' damping isn't calculated, but taken as 0.1 eV. The transitions between bands are smeared by 0.1 eV, and their lifetimes, which would smooth peaks and dips, are left out.", "A reflectance is a flat surface's at normal incidence, and the colour is that of its mirror reflection in daylight. They and ε are means over polarisations. The film is free-standing and has that mean ε, and the sunlight is AM1.5G. The sphere is far smaller than the wavelength, and a value for a range is a mean over photon energy.", "r²SCAN puts the filled d bands of Ag too high, so any transitions from them begin too low, in a true metal by some tenths of an eV.", "The lowest plasmon is taken as the first energy at which ε₁ rises through zero with an ε₂ under 2, or under 5 if that zero is sharp. The strongest peak of energy loss can lie far higher. Over 8 eV ε₁ often grazes zero, so the plasmon can be many eV wide, and another zero could have counted. Its energy hasn't been tested against measurement."], "values": {"unscreened_plasma_energy_of_free_electrons_eV": 5.98, "least_unscreened_plasma_energy_over_polarisations_eV": 5.57, "polarisation_of_plasmon_and_onset": "along a", "lowest_plasmon_eV": 9.7, "interband_onset_eV": null, "reflectance_percent": {"450 nm": 64, "550 nm": 73, "633 nm": 85, "650 nm": 85}, "permittivity_at_633_nm": {"ε1": -17, "ε2": 6.6}, "interband_ε2": {"0.5 eV": 75, "0.75 eV": 43, "1 eV": 27, "1.25 eV": 23, "1.5 eV": 23, "2 eV": 5.6, "3 eV": 5.1, "5 eV": 2.8}, "plasmonic_quality_−ε1/ε2_at_633_nm": 2.6, "colour_CIELAB": {"L*": 89, "a*": 5, "b*": 9, "C*": 10}, "sunlight_absorbed_by_an_opaque_piece_percent": 23, "daylight_through_a_10_nm_film_percent": 44, "width_of_hyperbolic_range_eV": 0.0, "absorption_of_a_small_sphere_in_water_um2_per_um3": {"400 to 700 nm": 27, "700 to 1350 nm": 2.9}, "mean_interband_ε2_from_800_to_2500_nm": 34}, "structure": {"cell": {"a": 4.25, "b": 4.368, "c": 12.056}, "sites": [["Sr", "2a", 0, 0, 0], ["Mg", "2b", 0, 0.5, 0.2521], ["Ag", "2a", 0, 0, 0.6097], ["Zn", "2a", 0, 0, 0.3882], ["Zn", "2b", 0, 0.5, 0.754]], "relaxed_in": "r²SCAN", "starting_structure": "a calculated one from the Alexandria database"}, "ground_state": {"method": "r²SCAN", "program": "dft", "energy_above_hull_meV_per_atom": 44, "magnetic_order": "none"}, "notes_on_the_results": {"notes": ["The free electrons' plasma energy is 5.98 eV (6.2 along a, 6.1 along b and 5.6 along c). The plasmon is given for light polarised along a, where the crystal conducts best. With the transitions between bands, the lowest plasmon lies at 9.70 eV, where that polarisation's ε₁ rises through zero and ε₂, with the free electrons' part, is 0.81.", "Up to 8 eV, the mean ε₂ of the transitions between bands has a local peak of 6.8 at 2.6 eV. For light polarised along a, the ε₂ of the transitions between bands is already over 1 at 0.3 eV, the lowest energy that is looked at, so no onset is given. A clear window, in which it stays under 1 just above the plasmon, is looked for only where the plasmon lies under 5 eV.", "At 633 nm, depending on the polarisation, it reflects 84% along a, 82% along b and 88% along c, a contrast of 6 points.", "Between 0.5 and 5 eV, a small sphere of it in water absorbs with its most prominent peak at 4.80 eV, where its cross-section for each volume is 143 μm² per μm³ and ε is −3.1 + 3.1i for the polarisation that absorbs most. The sphere's plasmon needs ε₁ near −3.5 and a small ε₂."]}, "run_times": {"this_property": ["r²SCAN single point with independent-particle optics (5 atoms, 540 k-points, 270-point k-mesh for the optics, 72 bands, k·p interpolation between the k-points): 57 s on 4 vCPUs (AMD EPYC)."]}}